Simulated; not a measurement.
{"formula": "Y6C2Bi3", "space_group": "I4/mmm", "property": "electric field gradients and quadrupole couplings", "method": {"name": "r²SCAN+rVV10", "program": "dft", "known_error": "In our tests on 74 crystals, 83 quadrupole couplings of various elements lay typically 10% from the measured ones, and within 25% four times in five, though small ones can be far off."}, "notes": ["The gradients are for atoms at rest. Vzz is the tensor's principal value of largest size. A coupling is the size of eQVzz/h, for the isotope's tabulated quadrupole moment Q (Stone, IAEA, INDC(NDS)-0833, 2021, and for Bi arXiv:2503.19488). A site's number counts its element's sites in the structure's order. The gradients are calculated with harder PAW data than usual, which can change the gradients at elements other than Bi by about a tenth.", "Spin–orbit coupling is left out, which can move the gradients at and beside Bi. In our tests it moved some heavy elements' by next to nothing, and Bi's in Bi₂Se₃ by over half."], "caution": "Some of these results are doubtful; see the notes after them.", "values": {"sites": {"Y1": {"Vzz_1e21_V_per_m2": -14.7, "asymmetry": 0.0}, "Y2": {"Vzz_1e21_V_per_m2": -21.4, "asymmetry": 0.12}, "C": {"Vzz_1e21_V_per_m2": -0.25, "asymmetry": 0.0}, "Bi1": {"Vzz_1e21_V_per_m2": 17.6, "asymmetry": 0.0, "Vzz_axis": "along c", "isotope": "209Bi", "quadrupole_coupling_size_MHz": 180, "highest_NQR_line_MHz": 29.9}, "Bi2": {"Vzz_1e21_V_per_m2": -6.07, "asymmetry": 0.0, "Vzz_axis": "along c (towards a neighbouring Y)", "isotope": "209Bi", "quadrupole_coupling_size_MHz": 61.9, "highest_NQR_line_MHz": 10.3}}}, "structure": {"cell": {"a": 4.765, "c": 25.356}, "sites": [["Y", "4e", 0, 0, 0.3091], ["Y", "8g", 0, 0.5, 0.0848], ["C", "4e", 0, 0, 0.398], ["Bi", "2a", 0, 0, 0], ["Bi", "4e", 0, 0, 0.181]], "relaxed_in": "r²SCAN+rVV10", "starting_structure": "a calculated one from the Alexandria database"}, "ground_state": {"method": "r²SCAN+rVV10", "program": "dft", "energy_above_hull_meV_per_atom": 21, "magnetic_order": "none"}, "notes_on_the_results": {"notes": ["By Löwdin's projections, Bi1's p orbital along the axis of Vzz holds 1.26 electrons, and the two across it 1.38 each on average; Bi2's p orbital along the axis of Vzz holds 1.34 electrons, and the two across it 1.32 each on average. These counts move charge from anions to cations, so they compare only between sites with like neighbours, and to about 0.03 electron. In our tests an imbalance of under 0.2 electron followed the gradient poorly.", "At Y1, Y2 and C, a coarser mesh of k-points may change the gradient by up to a quarter, or by 0.04 × 10²¹ V/m² where it is small."]}, "run_times": {"this_property": ["r²SCAN+rVV10 single point with electric field gradients (11 atoms, 675 k-points, 800 eV cutoff): 26 s on 16 vCPUs (AMD EPYC).", "r²SCAN+rVV10 single point with electric field gradients (11 atoms, 324 k-points, 800 eV cutoff): 73 s on 4 vCPUs (AMD EPYC).", "r²SCAN+rVV10 single point (11 atoms, 324 k-points): 33 s on 4 vCPUs (AMD EPYC).", "Together these used 14 vCPU-minutes."]}}